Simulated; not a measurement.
{"what": "Modifying a surface, as before an etch: added HBr, on a rearranged form of bare β-Si₃N₄(0001)", "coverage": "2 HBr molecules in the cell, which is 1.3 per nm², or 2/3 for each (1×1) cell of the unreconstructed face", "series": "The coverage changes, through 1, 2, 4, 7, 9 and 14 in the cell.", "method": "Plane-wave PAW DFT in our DFT code, with a smooth cutoff centred on 570 eV, a Γ-centred 2×2 mesh, a dipole correction, and Gaussian smearing of 0.02 eV, extrapolated to zero. Slabs and gases were relaxed in r²SCAN+rVV10. RPBE, rev-vdW-DF2 and HSE06 are single points on the r²SCAN+rVV10 structures and lattice, and of those only rev-vdW-DF2 has dispersion. The cell keeps the untreated lattice, so a modified layer can be strained. Energies have no zero-point, thermal or spin–orbit terms, and none is a barrier. Each slab's energy had a search for lower electronic states, spin-polarised ones included (a lighter one in HSE06). Each gas is the lowest of a few shapes, in each functional's own lowest spin, which needn't be the measured ground state.", "starting_surface": "H₁₈N₆₀Si₄₅, over 149.9 Å². The slab was cut from the bulk crystal, with five atomic planes. Its lowest layers are held at the bulk's places, and their cut bonds are capped with H. Its top was annealed with the learned potential PET-MAD-S 1.6, and r²SCAN+rVV10 then chose among several forms. This is the cleaved face, whose threefold Si and twofold N atoms have states in the gap. The crystal's own narrow channels run straight through the slab, to its held back. All that, and any count in its name, describes the surface as it was first made. A further search with nothing added, on learned potentials and then in DFT, found a rearranged form, which is the start here. Its energy against the first, in eV a cell, is -1.51 in r²SCAN+rVV10, -1.93 in RPBE and -1.71 in rev-vdW-DF2. Back bonds broken: 3 Si–N. New ones: 9 Si–N. Pairs of tetrahedra that share an edge, which may be unusually reactive: 9, against 0 at first. Atoms other than H, N, O, S and halogens that lie over 1.2 Å from the first places that they best match: 3 Si (up to 2.2 Å). A real surface needn't have this form.", "search": "Basin hopping with short anneals, on the learned potentials PET-MAD-XS and PET-MAD-S (1.6), which have no spin, tried 4,649 structures, with the added atoms on the surface, in its bonds and beneath it. The lowest from a search that began on the surface as it was first made was a start and a candidate too. The lowest structures with other added elements were also tried here, first on a learned potential. The surface's own atoms could move, but none was added or lost. A structure didn't count if a molecule had come off (but for a hydride that hydrogen bonds hold), if two like added atoms had bonded, if one lay among the held atoms, or if it stood over 6 Å above the starting top. DFT calculated 15 of them and relaxed 2, with PET-MAD-S choosing the optimiser's steps. The lowest in this cell needn't be the real surface's form, nor one that it can reach.", "known_errors": "This surface's values haven't been checked against measurements. On elemental metals, r²SCAN+rVV10 overbound 14 measured adatoms by a mean 12% of their bonds (0.41 eV), and RPBE erred by 5%. Against nine measured enthalpies of reactions among main-group gases, the bare electronic energies were off by a mean 2% (0.16 eV) in r²SCAN+rVV10, 8% in RPBE, 5% in rev-vdW-DF2 and 2% in HSE06. Against four of tungsten's fluorides, which also lack spin–orbit coupling, r²SCAN+rVV10 overbound by a mean 7% (0.9 eV). Removal energies haven't been checked against measurements, and aren't etch rates. They can jump by several eV between coverages, with how well the hole heals. Of about 1,600 whose remaining atoms another calculation also reached, a fifth were over 10% lower with the rest in its lowest known form. RPBE's removal energies can be far below the others'. In one test each on Si, TiN and HfO₂, relaxing the slabs in RPBE at its own volume raised them by 1, 5 and 19% (up to 0.65 eV), which closed under a fifth of that difference. A second search, twice as hard and from another seed, ended over 0.05 eV a cell above or below the first in 3 of 78 plain overlayers, and in 33 of 76 rebuilt layers. Those 33 differed by a median 3% of the mean reaction energy (0.04 eV), and four by over 10%. On the same structures and one k-point, VASP differed from our DFT code by a mean 0.7% in both 173 reaction energies (0.01 eV) and 100 removal energies (0.03 eV).", "lowest_structure_in_r²SCAN+rVV10": "The added atoms lie on the surface, and break none of its back bonds. Still whole: 0 of the 2 HBr.", "reaction_energies_eV (negative is downhill)": [{"reaction": "HBr(g) → HBr(surface, split or whole)", "mean_from_the_starting_surface": {"r²SCAN+rVV10": -3.69, "RPBE": -2.95, "rev-vdW-DF2": -3.43, "HSE06": -3.48}, "methods_on_its_sign": "they agree", "mean_from_1_to_2_in_the_cell": {"r²SCAN+rVV10": -3.71, "RPBE": -2.96, "rev-vdW-DF2": -3.44, "HSE06": -3.5}}], "the_modified_layer": {"about": "All in r²SCAN+rVV10, as means over each group. For the surface's own atoms, two numbers are the values before and after the modification. Bonds are judged by distance. A back bond joins two of the starting surface's atoms, other than H and terminal groups, and counts as broken once it's 25% longer or another atom has gone into it. ICOHP (more negative for a stronger covalent bond, and not a bond energy) and the bond order ICOBI come from our DFT code's own, still provisional projection, and compare only between bonds of the same elements. Bader's charges are left out where their basins are in doubt. Löwdin's depend on the projection, and show only trends.", "added_atoms": [{"atoms": "2 Br, bonded to 1 Si", "height_over_those_Å": 1.76, "Bader_charge_e": -0.73, "Löwdin_charge_e": -0.19, "Br–Si": {"length_Å": 2.216, "ICOHP_eV": -6.92, "ICOBI": 0.91}}, {"atoms": "2 H, bonded to 1 N", "height_over_those_Å": 0.8, "Bader_charge_e": 0.41, "Löwdin_charge_e": 0.35, "H–N": {"length_Å": 1.014, "ICOHP_eV": -8.59, "ICOBI": 0.85}}], "lowest_and_highest_added_atom_over_the_starting_top_Å": [0.81, 1.36], "mean_distance_to_the_nearest_like_added_atom_Å": {"H": 7.59, "Br": 7.59}, "the_surface's_atoms": [{"atoms": "2 N, bonded to 1 H of the added atoms", "rise_Å": 0.0, "Bader_charge_e": [-2.25, -1.98], "change_of_Löwdin_charge_e": 0.04, "back_bonds_an_atom": {"before": 2.0, "kept": 2.0}, "kept_back_bonds": {"to": "Si", "length_Å": [1.653, 1.749], "ICOHP_eV": [-10.5, -8.29], "ICOBI": [1.222, 0.869]}}, {"atoms": "2 Si, bonded to 1 Br of the added atoms", "rise_Å": 0.25, "Bader_charge_e": [3.05, 3.09], "change_of_Löwdin_charge_e": -0.13, "back_bonds_an_atom": {"before": 3.0, "kept": 3.0}, "kept_back_bonds": {"to": "N", "length_Å": [1.696, 1.766], "ICOHP_eV": [-9.23, -7.68], "ICOBI": [1.03, 0.797]}}], "broken_back_bonds_in_the_cell": 0}, "levels_eV": {"about": "The edges are the highest filled and lowest empty levels on the mesh, from the vacuum over the top face. The whole slab's are often states of its untreated back, so the upper half's take only levels with a third or more of their weight above about the starting slab's middle, and can jump by 1 eV or more as a level crosses that share. They are a thin slab's, which may be surface states, and aren't the bulk's ionisation energy or electron affinity.", "edges": {"r²SCAN+rVV10": {"before": {"whole_slab": [-6.38, -3.11], "upper_half": [-6.38, -3.11]}, "after": {"whole_slab": [-6.06, -2.8], "upper_half": [-6.06, -2.8]}}, "HSE06": {"before": {"whole_slab": [-6.97, -2.82], "upper_half": [-6.97, -2.82]}, "after": {"whole_slab": [-6.66, -2.52], "upper_half": [-6.66, -2.52]}}}, "rise_of_the_vacuum_level_over_the_held_atoms'_potential": {"r²SCAN+rVV10": -0.38, "RPBE": -0.37, "rev-vdW-DF2": -0.39, "HSE06": -0.38}}, "other_structures": {"others_that_r²SCAN+rVV10_relaxed_to_within_0.01_to_0.2_eV_a_cell": 0, "some_with_other_sites_or_bonds (which needn't be the next lowest)": [{"r²SCAN+rVV10_energy_above_this_one_eV_a_cell": 0.93, "added_atoms": "2 Br bonded to 1 Si; 2 H bonded to 1 N. Broken bonds of the surface's own: 1."}]}, "structure": {"about": "Relaxed in r²SCAN+rVV10, in Cartesian Å, and without its 60 deepest atoms.", "cell": [[13.158, 0.0, 0.0], [-6.579, 11.395, 0.0], [0.0, 0.0, 27.0]], "added": ["Br 0.15 4.67 10.85", "Br 6.73 8.46 10.85", "H -3.84 7.51 10.30", "H 2.73 3.70 10.30"], "others": ["N 2.89 4.30 9.50", "N -3.69 8.10 9.49", "N 9.42 0.47 9.49", "Si -5.18 8.98 9.09", "Si 1.40 5.19 9.09", "N -0.66 1.70 9.03", "N -0.64 9.32 9.02", "N 5.94 5.50 9.01", "N 1.76 6.87 8.96", "N -4.83 10.66 8.96", "N 8.34 3.08 8.96", "Si 10.98 0.61 8.88", "Si 4.48 4.42 8.84", "Si -2.10 8.23 8.84", "Si 8.25 1.38 8.83", "N 5.53 3.05 8.72", "N -1.05 6.88 8.68", "N 5.51 10.68 8.68", "Si 0.41 0.40 8.60", "Si 0.45 8.01 8.60", "Si 7.02 4.20 8.59", "N 4.41 0.21 7.80", "N 4.40 7.79 7.79", "N -2.17 4.00 7.79", "Si 5.32 1.72 7.64", "Si 5.31 9.31 7.63", "Si -1.25 5.52 7.63", "N 6.99 1.12 7.62", "N 6.97 8.72 7.62", "N 0.41 4.93 7.62", "Si -3.90 11.24 7.58", "Si 2.69 7.43 7.58", "Si -1.20 2.54 7.56", "Si 9.29 3.66 7.56", "Si 5.38 6.36 7.55", "Si -1.20 10.15 7.55", "N 1.62 1.21 7.52", "N 8.21 5.01 7.51", "N 1.63 8.80 7.51", "N 4.16 5.12 7.32", "N -2.43 8.94 7.32", "N 10.74 1.33 7.31", "N 4.74 2.46 6.15", "N -1.86 6.25 6.14", "N 4.72 10.04 6.14", "Si 1.44 2.17 6.12", "Si 1.45 9.77 6.12", "Si 8.03 5.98 6.11", "N -0.25 2.49 6.10", "N 6.33 6.28 6.10", "N -0.24 10.09 6.10", "N 8.76 2.77 6.10", "N -4.39 10.37 6.10", "Si 7.80 8.92 6.09", "N 2.20 6.56 6.09", "N 2.23 3.70 6.09", "N 8.80 7.51 6.09", "Si 1.23 5.11 6.09", "N 2.23 11.31 6.09", "Si 10.50 0.21 6.07", "Si -2.68 7.81 6.07", "Si 3.90 4.01 6.07", "Si 7.81 1.31 6.06"]}, "beyond_DFT": {"method": "The RPA is exact exchange and the random-phase approximation's correlation on PBEsol's orbitals, in our DFT code, as single points without spin on the r²SCAN+rVV10 structures, and rSE adds renormalised single excitations. The slabs have one shifted k-point, or 2×2 where that needed a large correction, and 10 Å or more of vacuum, and the response a cutoff of 200 eV, with our DFT code's own corrections for the mesh and that cutoff. A 2×2 mesh moved three such energies by at most 2%, and six with large corrections by 1 to 22% (about 0.02 eV at most). 400 eV moved three on Si(100) by about 1%. These values haven't been checked against measurements.", "k_mesh": "1×1", "reaction": "HBr(g) → HBr(surface, split or whole)", "mean_from_the_starting_surface_eV": {"RPA": -3.54, "RPA+rSE": -3.5}}, "run_times": ["r²SCAN+rVV10 relaxation of the starting surface in our DFT code, with other functionals' single points, 2 runs (123 atoms): 472 to 1,099 s each on 16 vCPUs (AMD EPYC, Intel Xeon).", "r²SCAN+rVV10 relaxations of a gas in our DFT code, with other functionals' single points (2 atoms): 320 s on 8 vCPUs (AMD EPYC).", "relaxations with the treatment undone, on the learned potential PET-MAD-S (1.6): 49 s on 16 vCPUs (AMD EPYC 9755).", "HSE06 single points in our DFT code, from r²SCAN+rVV10's states, 2 runs (123 to 127 atoms): 32 to 34 s each on one H100.", "basin hopping on the learned potentials PET-MAD-XS and PET-MAD-S (1.6), 3 runs (127 atoms): 1,440 to 1,862 s each on 16 vCPUs (AMD EPYC, Intel Xeon).", "r²SCAN+rVV10 relaxations of a coverage's candidates in our DFT code, with other functionals' single points (127 atoms): 1,698 s on 16 vCPUs (Intel Xeon).", "relaxations with a learned potential, and not DFT (127 atoms): 1 s on one shared H100.", "a look for atoms to remove, on the learned potential PET-MAD-S (1.6): 1 s on 16 vCPUs (Intel Xeon).", "the RPA on PBEsol's orbitals, in our DFT code, 2 runs (123 to 127 atoms): 64 to 68 s each on one H100.", "the RPA on PBEsol's orbitals, in our DFT code (2 atoms): 13 s on one H200."]}